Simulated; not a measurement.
{"formula": "EuGa3(BO3)4", "space_group": "C2", "property": "Mössbauer parameters", "of": {"nucleus": "151Eu"}, "method": {"name": "r²SCAN", "program": "dft", "known_error": "In our tests its isomer shifts missed 26 measured ones by 1.3 mm/s on average, of a range of 14."}, "notes": ["The parameters are for atoms at rest. Velocities are for the γ ray of 21.54 keV. The coupling is eQVzz, for the ground level's tabulated quadrupole moment Q of +903 mb (Stone, IAEA, INDC(NDS)-0833, 2021).", "The isomer shift is against EuF₃, from the density at the nucleus by a straight line that is fitted to the measured shifts of 26 sites. It spreads the shifts of Eu(II) about half as widely again as they are measured. For Eu(III) it has held only in oxides and a fluoride. Beside Cl and Br, r²SCAN left that ion partly divalent, and its shift 4 mm/s too low. We haven't compared this nucleus's calculated couplings with measured ones.", "Spin–orbit coupling is left out, which can move the gradients at and beside Eu. In our tests it moved some heavy elements' by next to nothing, and Bi's in Bi₂Se₃ by over half.", "The gradients are those of the magnetic state, whose order, uneven filling of the orbitals or slight distortion can give a site a gradient or an asymmetry that the structure's symmetry forbids.", "The remaining notes are on the crystal's structure and ground state.", "r²SCAN puts Eu's filled 4f levels too high, which narrows the gap of a compound of divalent Eu or closes it, and its volume can be 5% too small. It also binds trivalent Eu too weakly, by about 0.6 eV for each Eu atom beyond its usual error, in our test against measurement.", "Beside the open 4f shell of trivalent Ce, Eu or Yb, the gap in r²SCAN usually opens at the 4f levels, and was 4 to 8 times too narrow in our tests on five oxides.", "r²SCAN can choose the wrong magnetic order, or give one to a crystal that really has none."], "caution": "The crystal's structure or ground state is in some doubt; see the notes after the results.", "structure": {"cell": {"a": 7.503, "b": 9.337, "c": 6.061, "beta": 114.05}, "sites": [["Eu", "2a", 0, 0, 0], ["Ga", "2a", 0, 0.4187, 0], ["Ga", "4c", 0.2193, 0.7529, 0.5396], ["B", "2b", 0, 0.0302, 0.5], ["B", "2b", 0, 0.472, 0.5], ["B", "4c", 0.2192, 0.6996, 0.0547], ["O", "2b", 0, 0.6198, 0.5], ["O", "2b", 0, 0.8827, 0.5], ["O", "4c", 0.0724, 0.3994, 0.3555], ["O", "4c", 0.0996, 0.0973, 0.3859], ["O", "4c", 0.1691, 0.7841, 0.204], ["O", "4c", 0.1961, 0.2598, 0.0885], ["O", "4c", 0.2052, 0.553, 0.0427]], "relaxed_in": "r²SCAN", "starting_structure": "a calculated one from the Materials Project"}, "values": {"sites": {"Eu": {"isomer_shift_mm_per_s": 0.8, "quadrupole_coupling_mm_per_s": null}}}, "ground_state": {"method": "r²SCAN", "program": "dft", "energy_above_hull_meV_per_atom": 7, "magnetic_order": "ferromagnetic", "kind_of_order_is_decided_in_this_method": false}, "notes_on_the_results": {"notes": ["At Eu the calculation gives a quadrupole coupling eQVzz of −13.89 mm/s, from Vzz = −11.0 at 29° to its shortest bond (to O) and η = 0.17, with Vzz in 10²¹ V/m².", "No quadrupole coupling is given as a value, since the f shell isn't half full, and this calculation can't be relied on for which of its orbitals are filled.", "No hyperfine field is given, since in our tests at Eu and Gd its contact part was 3 to 8 times the whole measured field.", "The remaining notes are on the crystal's structure and ground state.", "The crystal's relaxation began in space group R32 with 20 atoms in the primitive cell, and didn't keep that symmetry.", "Its Eu has a moment of about 6 μB, which marks it as trivalent, or nearly so. The real trivalent ion has no moment in its ground state, since its orbital moment, which is left out here, cancels its spin. r²SCAN also puts its one empty majority-spin 4f level at or just above the Fermi level, which closes any real gap or makes it far too narrow.", "The magnetic order is undecided, since the lowest states are too close to rank with confidence."]}, "run_times": {"this_property": ["r²SCAN single point with electric field gradients (20 atoms, 192 k-points, spin-polarised): 36 s on 16 vCPUs (AMD EPYC)."]}}